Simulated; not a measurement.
{"property": "migration barrier of a dopant or an impurity", "host": "CaF2", "host_structure": "fluorite-type", "guest": "Ar", "defect": "interstitial Ar", "charge": 0, "unpaired_electrons": 0, "choice_of_charge": "Only this charge was tried. It needn't be the stable one at a given Fermi level.", "definition": "The highest point of the lowest path that was found on which the guest can travel without end in at least one direction, counted from the defect's lowest form (a form is a relaxed local minimum), at a fixed charge and spin. As for diffusion in equilibrium, the path needn't pass through that form, though a guest that starts there has to get out of it first. The guest may take a host atom's site while that atom stays beside it (within 3.3 Å for the lowest form, unless the path has a lower one, and about 4.7 Å on the way, or 0.3 Å more in the larger cell). It leaves out the energy to form the defect, and any trapping at others.", "method": "Plane-wave PAW DFT in our DFT code, on the host's r²SCAN lattice, with the supercell fixed and all atoms free. Forms were relaxed from many starts and joined by climbing-image elastic bands, in r²SCAN at 420 eV, in 81 sites with one mean-value k-point. The search then went on from its low forms and hops in 324 sites with the Γ point. In all it took 60 relaxations and 54 bands in r²SCAN. r²SCAN's barrier is from single points on the deciding structures, at 520 eV with one mean-value k-point. HSE06's adds to each of those the change from r²SCAN to HSE06 in the 81-site cell, where both relaxed the forms and the bands. HSE06 had no search of its own. The barrier has no spin polarisation. Single points at 420 eV, with the searches' k-points, then tested the lowest form and the highest saddle against r²SCAN's triplet and, if that lay under 2.5 eV above, against a start with opposite spins. Warnings about magnetism can come from those. There is no zero-point, thermal, spin–orbit or added dispersion term.", "known_errors": "Against measured barriers of interstitials, r²SCAN missed 13 in covalent semiconductors, mostly silicon, by 0.11 eV on average (at worst 0.75 too low); 5 of H, Li and He in TiO₂, SnO₂ and In₂O₃ by 0.42 eV on average (at worst 1.15 too low); and 10 loosely measured ones, most in nitrides, by 0.43 eV on average (at worst 1.15 too low). HSE06 did about as well. None was of a halogen or in HfO₂, ZrO₂ or Al₂O₃, and a measured barrier can include trapping or be along a harder direction. The search can miss a lower form or path. A second one, with other random starts and twice the effort, moved 3 of 97 barriers by over 0.1 eV. VASP, on the same structures, came within 0.02 eV of 18 r²SCAN barriers of closed-shell defects in hosts with a gap, on average, and 0.11 at worst.", "migration_barrier_eV": {"r2SCAN": 0.99, "HSE06": 1.01}, "r2SCAN_barrier_is_for_travel": "in all three dimensions", "directions": {"about": "These are r²SCAN's as relaxed, and those by extent count from form A. Directions and planes are in the conventional cell, and stand for their equivalents, which together may span more dimensions than one path does. All but the lowest had a lighter search, and so are upper bounds.", "r2SCAN_barriers_by_extent_of_travel_eV": {"in all three dimensions": 0.99}}, "path": {"about": "Structures and energies here are r²SCAN's as relaxed, before the final single points, and energies count from form A. A letter stands for all of a form's copies by symmetry, and a hop may be taken either way. Up to five of the lowest forms are listed, with those on the path. Other atoms than those named may lie well off their sites.", "forms": {"A": {"r2SCAN_energy_eV": 0.0, "is": "Ar between the sites. Nearest to the guest are 8 F at 2.52 Å and 6 Ca at 2.82 Å."}, "B": {"r2SCAN_energy_eV": 0.8, "is": "Ar on a site of F, with a displaced F atom 2.6 Å from it. Nearest to the guest are 4 Ca at 2.61 to 2.68 Å and 7 F at 2.63 to 2.81 Å."}}, "hops": [{"hop": 1, "between": ["A", "B"], "largest_moves": "F by 2.5 Å and Ar by 2.3 Å", "r2SCAN_energies_along_it_eV": [0.0, 0.14, 0.35, 0.63, 0.92, 0.99, 0.88, 0.8], "is_the_highest": true}], "a_sequence_of_hops_that_repeats": [1, 1], "at_the_highest_saddle": "Nearest to the guest are 4 F at 2.53 to 2.70 Å, 3 Ca at 2.58 to 2.62 Å, 1 F at 2.91 Å and 2 F at 3.14 to 3.15 Å."}, "r2SCAN_as_relaxed_by_sites_in_the_supercell_eV": {"81": 1.22, "324": 0.99, "81, for the larger cell's form and saddle": 1.22}, "structures": {"about": "The cells are the host's r²SCAN ones. The atoms are those within 4.5 Å of the guest, in Å from it, as r²SCAN relaxed them. The saddle needn't lie beside the lowest form.", "space_group": "Fm-3m (225)", "conventional_cell_ang": [[5.439, 0.0, 0.0], [0.0, 5.439, 0.0], [0.0, 0.0, 5.439]], "supercell_ang": [[0.0, 0.0, 16.316], [16.316, 0.0, 0.0], [0.0, 16.316, 0.0]], "lowest_form": ["Ar 0.00 0.00 0.00", "F 1.46 -1.46 1.45", "F 1.46 1.46 1.45", "F -1.46 1.46 1.45", "F -1.46 -1.46 1.45", "F 1.45 -1.46 -1.46", "F 1.46 1.46 -1.46", "F -1.46 -1.45 -1.46", "F -1.46 1.46 -1.46", "Ca 0.00 0.00 2.82", "Ca 2.82 0.00 0.00", "Ca 0.00 2.82 0.00", "Ca 0.00 -2.82 0.00", "Ca -2.82 0.00 0.00", "Ca 0.00 0.00 -2.82"], "highest_saddle": ["Ar 0.00 0.00 0.00", "F -0.36 0.66 2.42", "F 2.42 0.67 -0.34", "Ca 1.09 2.07 1.10", "F -1.74 -0.82 -1.74", "Ca 0.72 -1.23 -2.20", "Ca -2.20 -1.22 0.73", "F -0.53 -2.60 -0.53", "F -0.48 2.84 -0.47", "F 2.15 -2.21 -0.61", "F -0.62 -2.21 2.16", "Ca -1.97 1.62 -1.96", "F 2.27 0.47 2.29", "F -0.42 0.44 -3.34", "F -3.35 0.44 -0.41", "Ca 3.57 -0.91 0.83", "Ca 0.82 -0.91 3.58", "F 2.15 -2.28 2.16", "F 2.21 0.30 -3.17", "Ca 0.83 -3.70 0.84", "F -3.18 0.30 2.22", "F 2.24 3.28 -0.44", "F -0.45 3.28 2.25", "F -0.55 -2.51 -3.43", "F -3.43 -2.51 -0.54", "Ca 3.60 1.76 -1.87", "Ca -1.87 1.76 3.61", "F -0.54 3.09 -3.20", "F -3.21 3.09 -0.53"]}, "warnings_in_any_run_including_those_set_aside": {"cutoff_below_recommended": "The cutoff of 420 eV is below the recommended 510 eV.", "neb_end_point": "The last end point is at least 0.968 eV higher than another geometry on the same side of the energy maximum, so the barrier from this end point is underestimated.", "lost_moment": "An atom or the cell lost its initial magnetic moment."}, "run_times": ["a first look at one charge, with several r²SCAN relaxations side by side, in our DFT code (82 atoms): 99 s on 16 vCPUs (AMD EPYC).", "a stretch of the search, which is many r²SCAN relaxations and elastic bands, in our DFT code, 2 runs (82 to 325 atoms): 4,799 to 5,333 s each on 16 vCPUs (AMD EPYC).", "r²SCAN single point, in our DFT code, 2 runs (82 atoms): 21 to 35 s each on 16 vCPUs (AMD EPYC).", "r²SCAN single point, at the higher cutoff and on the finer mesh, in our DFT code, 4 runs (325 atoms): 159 to 200 s each on 16 vCPUs (AMD EPYC).", "relaxations in r²SCAN and then in HSE06, in our DFT code (82 atoms): 89 s on 16 vCPUs (AMD EPYC).", "elastic bands in r²SCAN and then in HSE06, with their ends' relaxations, in our DFT code, 3 runs (82 atoms): 349 to 403 s each on 16 vCPUs (AMD EPYC).", "HSE06 single point, in our DFT code (82 atoms): 78 s on 16 vCPUs (AMD EPYC).", "r²SCAN single points that test a closed shell against spin-polarised states, in our DFT code, 3 runs (82 to 325 atoms): 55 to 328 s each on 16 vCPUs (AMD EPYC)."]}